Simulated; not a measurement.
{"material": "amorphous Si₉₅Zr₅ oxynitride with 23% N", "nominal_atomic_percent": {"N": 14.77, "O": 49.44, "Si": 34.0, "Zr": 1.79}, "how_its_cells_were_made": "The learned potential PET-MAD-S 1.6 cooled 6 melts of about 97 atoms (starting temperature 3900 to 4500 K) at 85 to 99 K/ps, with its pressure corrected to DFT's, to 45% of their starting temperature, and then to 300 K in a few ps. VASP, in r²SCAN+rVV10 without spin, then relaxed each glass's atoms and volume at 0 K. Springs kept the hot anions from pairing. So fast a quench leaves more disorder than a real glass has, and the composition may really crystallise or unmix.", "cells": 6, "density": {"method": "The volume that VASP's r²SCAN+rVV10 gave after the learned potential's quench.", "known_error": "It was 4% from the measured density (root mean square) in 45 oxide glasses and dense films.", "g_per_cm3": 2.69}, "thermal_conductivity": {"method": "Calculated by the harmonic theory of Allen and Feldman, in r²SCAN+rVV10 without spin, by our plane-wave PAW DFT code. That relaxed each cell's atoms again at its volume, to 0.003 eV/Å, and found its force constants by perturbation theory, at 500 eV and Γ. They were interpolated to 4×4×4 wavevectors, with the long-ranged forces of the Born charges. A mode's diffusivity sums its couplings to the others by the heat flux, and we gave that sum's delta function a Gaussian's standard deviation of 1.6 to 1.7 meV, which is four spacings of the lower half of the modes. The modes have Bose–Einstein statistics, and the structure is frozen at every temperature. Anharmonicity, the long free paths of sound waves, any electrons' heat and a film's interfaces are left out.", "known_error": "It usually reads low, and it failed its check on films. For about 55 bulk oxide glasses at room temperature, it gave a median 0.8 of the measured value, and 0.65 to 1.1 for eight in ten. About a quarter of those were measured as diffusivities, which we multiplied by our own heat capacities. For 19 oxide and nitride films the median was 0.8 too, but that range was 0.5 to 1.6, and it predicted the changes between one laboratory's films no better than assuming none. In–Zn and In–Ga–Zn oxides read 0.45 to 0.75, and no oxide of Hf or Zr could be checked. Other temperatures are nearly unchecked, and the cold values can be much lower still, as Si₃N₄'s was at 100 K.", "numerical_tests": "In tests on three to fourteen oxide cells each, other k-points, a higher cutoff or HSE06 moved the value at 300 K by under 2%. Twice the atoms moved Al₂O₃'s by 2%, and SiO₂'s by −1 ± 8%. VASP's force constants, with our own sum, agreed within 3% in two cells.", "cautions": ["Some of these results are doubtful; see the notes after them."], "at_300_k_w_per_m_k": 0.966, "its_standard_error_over_the_cells": 0.04, "by_cell_at_300_k_w_per_m_k": {"1": 0.902, "2": 0.997, "3": 1.07, "4": 0.829, "5": 0.945, "6": 1.06}, "thermal_diffusivity_at_300_k_mm2_per_s": 0.52, "by_temperature_w_per_m_k": {"100 K": 0.432, "150 K": 0.632, "200 K": 0.776, "250 K": 0.884, "300 K": 0.966, "400 K": 1.08, "500 K": 1.15, "600 K": 1.2}, "notes_on_the_results": {"cautions": ["In cell 2, some interpolated modes away from Γ are imaginary, and are left out."]}}, "minimum_thermal_conductivity": {"method": "Cahill and Pohl's formula, for comparison, with the speeds of sound from Voigt's averages of VASP's r²SCAN+rVV10 elastic constants. For those a learned potential proposed how the ions follow a strain.", "known_error": "For about 75 oxides and nitrides, the value at 300 K was a median 1.0 times the measured one, and 0.7 to 1.6 for eight in ten. Such cells' Young's moduli average about a fifth under the measured ones, so the speeds are probably a tenth low.", "longitudinal_and_transverse_speeds_km_per_s": [6.82, 3.99], "at_300_k_w_per_m_k": 1.2, "at_high_temperature_w_per_m_k": 1.5}, "thermodynamics": {"method": "Our harmonic sums over the same r²SCAN+rVV10 modes of our DFT code, at constant volume.", "known_error": "They weren't checked against measurements. They leave out anharmonicity, expansion, the glass transition and the configurational entropy.", "heat_capacity_j_per_g_k": {"100 K": 0.222, "150 K": 0.367, "200 K": 0.492, "250 K": 0.599, "300 K": 0.689, "400 K": 0.826, "500 K": 0.919, "600 K": 0.982}, "vibrational_entropy_at_300_k_j_per_k_and_mole_of_atoms": 13.0, "zero_point_energy_mev_per_atom": 105.0}, "vibrations": {"method": "Our sums over the same harmonic r²SCAN+rVV10 modes and Allen–Feldman diffusivities of our DFT code, with the cells pooled. A participation ratio is 1 where all atoms share a mode's energy equally.", "known_error": "They weren't checked against measurements. In four cells of various glasses, VASP's wavenumbers agreed within about 5 cm⁻¹ (root mean square). So small a cell describes the lowest band poorly, and overstates a localised mode's participation ratio.", "columns": ["per cent of the modes", "their mean diffusivity in mm²/s", "per cent of the conductivity at 300 K", "their mean participation ratio at Γ", "per cent of the infrared intensity at Γ, by the Born charges of every cell"], "by_wavenumber_per_cm": {"0 to 100": [4.0, 0.997, 13.0, 0.33, 0.1], "100 to 200": [10.7, 0.77, 25.9, 0.46, 0.4], "200 to 300": [12.2, 0.586, 20.9, 0.47, 1.3], "300 to 400": [13.3, 0.501, 17.4, 0.48, 4.1], "400 to 500": [11.6, 0.382, 10.1, 0.46, 8.7], "500 to 600": [6.5, 0.297, 3.7, 0.38, 4.8], "600 to 700": [5.9, 0.323, 2.9, 0.35, 4.1], "700 to 800": [7.5, 0.27, 2.5, 0.31, 7.9], "800 to 900": [7.0, 0.177, 1.2, 0.23, 13.0], "900 to 1000": [6.4, 0.154, 0.7, 0.15, 20.9], "1000 to 1100": [7.2, 0.226, 0.9, 0.2, 22.2], "1100 to 1200": [5.3, 0.276, 0.6, 0.15, 9.1], "1200 to 1300": [2.1, 0.186, 0.1, 0.08, 3.3], "1300 to 1400": [0.1, 0.015, 0.0, 0.02, 0.1], "1400 to 1500": [0.1, 0.033, 0.0, 0.02, 0.3]}}, "dielectric_response": {"method": "Perturbation theory in r²SCAN+rVV10 by our DFT code, on a shifted 2×2×2 mesh, with the ions' part from the harmonic modes at Γ. One soft mode can dominate that part in a cell, so these are medians over every cell.", "known_error": "These weren't themselves checked against measurements. In 356 oxide cells both constants were a median 2% above those of a method in VASP, whose static constant erred by about 25% against measured oxides. That one was 1.6 to 1.8 times too high for five of nine films with much La or Zr, and only 0.4 to 0.6 of the four highest measured constants, those of Nb₂O₅, SrTa₂O₆, LaLuO₃ and a bismuth borate.", "electronic_dielectric_constant": 2.71, "static_dielectric_constant": 5.58, "mean_born_charges_e": {"N": -2.07, "O": -1.76, "Si": 3.25, "Zr": 4.1}}, "run_times": ["r²SCAN+rVV10 relaxation, perturbation theory with a field and Allen–Feldman sums in our DFT code, 6 runs (95 to 103 atoms): 343 to 525 s each on 16 vCPUs (AMD EPYC)."]}